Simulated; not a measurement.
{"formula": "GdRh", "space_group": "Pm-3m", "property": "sound speeds, the Debye temperature, and rough estimates of the thermal conductivity", "method": {"name": "Christoffel's equation for sound, starting from the crystal as relaxed in r²SCAN", "program": "VASP 6.6.1", "run_in": "r²SCAN", "by_quantity": ["Debye temperature, longitudinal speed of sound, transverse speed of sound: r²SCAN, from the elastic constants"], "in_general": "The elastic constants, from strained cells in the ground state's own method, give the speeds and the Debye temperature. Cahill's model gives the conductivity of a glass, and Slack's formula a rough one for the crystal, with no scattering calculated and the anharmonicity guessed from Poisson's ratio. In our test on 51 measured crystals, with r²SCAN's elastic constants, Slack's was typically off by a factor of 2.6, either way. The ground state's own program gives the stresses. Our own scripts fit the elastic constants to them, and apply the published formulas."}, "structure": {"cell": {"a": 3.447}, "sites": [["Gd", "1a", 0, 0, 0], ["Rh", "1b", 0.5, 0.5, 0.5]], "relaxed_in": "r²SCAN", "starting_structure": "a measured one from the Crystallography Open Database"}, "values": {"longitudinal_sound_speed_of_a_polycrystal_in_km/s": 3.81, "shear_sound_speed_of_a_polycrystal_in_km/s": 1.77, "Debye_mean_of_the_sound_speeds_in_km/s": 1.99, "highest_sound_speed_in_any_direction_in_km/s": 3.85, "lowest_sound_speed_in_any_direction_in_km/s": 1.73, "acoustic_impedance_of_a_polycrystal_in_MRayl": 40.2, "Debye_temperature_from_the_elastic_constants_in_K": 217, "least_lattice_thermal_conductivity_at_300_K_by_Cahill's_model_in_W/(m_K)": 0.52, "lattice_thermal_conductivity_at_300_K_by_Slack's_formula_in_W/(m_K)": null}, "notes_on_the_results": {"notes": ["Sound, from the elastic constants by VASP's r²SCAN: in a polycrystal 3.81 km/s lengthwise and 1.77 in shear, from a bulk modulus of 109 GPa, a shear modulus of 33.1 GPa and a density of 10.54 g/cm³. Its acoustic impedance is 40.2 MRayl.", "The three waves' speeds in km/s are 3.85, 1.73 and 1.73 along a. Over all directions they range from 1.73 to 3.85.", "Debye temperature: 217 K, from a mean speed of 1.99 km/s, which is over the single crystal's directions and weights the slowest waves most.", "Cahill's model gives 0.52 W/(m K) at 300 K for the conductivity that its lattice would have as a glass, which is roughly the least that it could have.", "In r²SCAN it is a metal, whose electrons carry and scatter heat, so Slack's estimate is left out."]}, "run_times": {"this_calculation": ["The learned potential PET-OMat, finite-difference Hessian to precondition DFT's relaxation, 3 runs (2 atoms): 1 s each on 4 vCPUs (AMD EPYC), summing to 3 s.", "VASP, r²SCAN relaxation in a fixed cell for the elastic constants, 2 runs (2 atoms, 24×24×24 k-mesh, spin-polarised, 1 step): 9.1 to 19 min each on 32 vCPUs.", "VASP, r²SCAN relaxation in a fixed cell for the elastic constants (2 atoms, 24×24×24 k-mesh, spin-polarised, 1 step): 5.2 min on 16 vCPUs (AMD EPYC).", "Together these used 17 vCPU-hours."]}}